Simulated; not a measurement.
{"formula": "Mo2OF8", "space_group": "C2/m", "property": "a calculation that gave no result", "of": {"calculation": "magnetocrystalline anisotropy", "settings": {"functional": "r2SCAN", "self-consistent": false}}, "method": {"name": "magnetocrystalline anisotropy, for the crystal as relaxed in r²SCAN+U+rVV10 (U = 2.7 eV on Mo)", "program": "dft"}, "notes": ["The remaining notes are on the crystal's structure and ground state.", "r²SCAN+U+rVV10 can choose the wrong magnetic order, or give one to a crystal that really has none.", "A U can give moments to a compound with one d electron that really has none, as it does the metal SrVO₃, and VO₂, whose ions really pair."], "caution": "The crystal's structure or ground state is in some doubt; see the notes after the results.", "structure": {"cell": {"a": 5.839, "b": 8.698, "c": 6.43, "beta": 88.72}, "sites": [["Mo", "4i", 0.1187, 0, 0.2627], ["O", "2a", 0, 0, 0], ["F", "4i", 0.191, 0, 0.5762], ["F", "4i", 0.4207, 0, 0.1902], ["F", "8j", 0.0885, 0.2108, 0.2928]], "relaxed_in": "r²SCAN+U+rVV10 (U = 2.7 eV on Mo)", "starting_structure": "a calculated one from the Alexandria database"}, "ground_state": {"method": "r²SCAN+U+rVV10", "program": "dft", "energy_above_hull_meV_per_atom": 76, "magnetic_order": "ferromagnetic", "kind_of_order_is_decided_in_this_method": false}, "notes_on_the_results": {"notes": ["The anisotropy is not settled, since second variation couldn't be solved, and self-consistent runs alone aren't made for an order of so low a symmetry. The finest k-mesh has 100 points, with a smearing of 0.05 eV.", "The remaining notes are on the crystal's structure and ground state.", "The magnetic order is undecided, since the lowest states are too close to rank with confidence.", "The gap in r²SCAN+U+rVV10 may be too narrow, but a U on Mo or W can also open a gap in a crystal that is really a metal.", "A U works against bonds between atoms of Mo or W, and favours moments in their place: in our tests with r²SCAN, it removed the pairs of MoO₂'s measured structure, and took the real La₂Mo₂O₇ from 9 to 67 meV per atom above the hull. Here such atoms have moments and lie near enough to bond, so those moments, the structure and any gap may be false, and the crystal may seem more stable than it is."]}, "run_times": {"this_calculation": ["r²SCAN single point with force-theorem magnetic anisotropy, stopped by an error (11 atoms, 63 k-points, spin-polarised): 13 s on 16 vCPUs (AMD EPYC).", "r²SCAN single point, 2 runs (11 atoms, spin-polarised): 18 s (63 k-points) and 24 s (100 k-points) on 4 vCPUs (AMD EPYC).", "pymatgen, Ewald sums of magnetic dipoles: 1 s on 4 vCPUs (AMD EPYC).", "Together these used 6.3 vCPU-minutes."]}}